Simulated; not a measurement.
{"formula": "Sc8PdCu2", "space_group": "C2/m", "property": "relaxed structure and formation energy", "method": {"name": "r²SCAN", "program": "dft", "known_error": "On alloys and other crystals with few anions or none in our tests, it missed measured formation enthalpies by 0.05 eV per atom and volumes by 1.5% on average. Its competing phases and elements may have used any of our builds. Put on one zero, their energies agreed within 0.13 meV per atom in nine of ten, but about one magnetic run in fifty ended in another state."}, "notes": ["A learned potential took the relaxation's first steps, and DFT finished it. No distortion of lower symmetry was looked for, except any that an order of spins or orbitals brings, so the crystal may be unstable against one.", "The hull is built from a list of measured and predicted phases of these elements, in the same method. Most of those were relaxed by a learned potential and then loosely by DFT, which in a few left the potential's cell as it was.", "In our tests the cohesive energies of 22 transition metals missed by 0.4 eV per atom on average, and a compound carries its elements' errors in proportion.", "The states at the Fermi level are averaged over about 0.1 eV.", "A label such as Sc1 counts that element's sites, in the structure's order.", "The formation energy is relative to hcp Sc (ferromagnetic in r²SCAN, unlike the real metal; the moments lower that metal by about 40 meV per Sc atom), fcc Pd (ferromagnetic in r²SCAN, unlike the real metal; the moments lower that metal by about 10 meV per Pd atom) and fcc Cu.", "Our list of phases has no other structure of this formula, so none was compared."], "caution": "Some of these results are doubtful; see the notes after them.", "values": {"formation_energy_eV_per_atom": -0.267, "energy_above_hull_meV_per_atom": 25, "cohesive_energy_eV_per_atom": 4.28, "band_gap_eV": 0.0, "states_at_fermi_level_per_eV_per_atom": 0.6, "unenhanced_sommerfeld_coefficient_mJ_per_K2_per_mol_of_atoms": 1.41, "density_g_per_cm3": 4.35, "volume_Å3_per_atom": 20.59, "magnetic_order": "antiferromagnetic", "kind_of_order_is_decided_in_this_method": false, "net_moment_μB_per_formula_unit": 0.0, "dimensions_of_bonding": 3, "is_polar": false, "nearest_neighbours_Å": {"Sc–Cu": 2.55, "Sc–Pd": 2.78}, "neighbours": {"Sc1": "1 Pd at 2.78 Å, 2 Cu at 2.94 Å and 10 Sc at 3.12 to 3.61 Å", "Sc2": "3 Cu (1 at 2.55 and 2 at 2.95 Å), 1 Pd at 2.80 Å and 9 Sc at 3.12 to 3.61 Å", "Sc3": "3 Cu (1 at 2.57 and 2 at 3.12 Å) and 10 Sc at 3.12 to 3.54 Å", "Sc4": "1 Cu at 2.59 Å, 2 Pd at 2.86 Å and 10 Sc at 3.15 to 3.54 Å", "Pd": "8 Sc (2 at 2.78, 2 at 2.80 and 4 at 2.86 Å) [cube]", "Cu": "9 Sc (3 at 2.55 to 2.59 and 6 at 2.94 to 3.12 Å)"}, "lowest_mixture_of_other_formulas": [{"formula": "Sc2Cu", "space_group": "Pnma", "share_of_atoms": 0.545, "formation_energy_eV_per_atom": -0.205, "structure_is_by_analogy": true}, {"formula": "Sc2Pd", "space_group": "Fd-3m", "share_of_atoms": 0.273, "formation_energy_eV_per_atom": -0.662, "structure_is_from": "the Materials Project"}, {"formula": "Sc", "share_of_atoms": 0.182}], "energy_above_that_mixture_meV_per_atom": 25}, "structure": {"cell": {"a": 16.02, "b": 4.738, "c": 6.309, "beta": 108.92}, "sites": [["Sc", "4i", 0.0938, 0, 0.4553], ["Sc", "4i", 0.1715, 0, 0.9778], ["Sc", "4i", 0.3038, 0, 0.6853], ["Sc", "4i", 0.4692, 0, 0.2184], ["Pd", "2a", 0, 0, 0], ["Cu", "4i", 0.3194, 0, 0.2922]], "relaxed_in": "r²SCAN", "before_relaxation": {"source": "a calculated one from the Alexandria database", "space_group": "C2/m", "cell": {"a": 16.037, "b": 4.744, "c": 6.358, "beta": 108.89}, "sites": [["Sc", "4i", 0.0946, 0, 0.4557], ["Sc", "4i", 0.1709, 0, 0.9756], ["Sc", "4i", 0.3039, 0, 0.6876], ["Sc", "4i", 0.4698, 0, 0.2187], ["Pd", "2a", 0, 0, 0], ["Cu", "4i", 0.3186, 0, 0.2931]]}}, "notes_on_the_results": {"notes": ["The magnetic order is undecided, since the lowest states are too close to rank with confidence. DFT often gives a metal weak moments that the real one lacks, so this one's may not be real."]}, "run_times": {"relaxation_and_ground_state": ["The learned potential PET-MAD, first guess at the structure, which DFT may not use (11 atoms): 12 s on 4 vCPUs (AMD EPYC).", "r²SCAN single point, 2 runs (11 atoms): 17 s (144 k-points, light settings) and 24 s (48 k-points, spin-polarised) on 4 vCPUs (AMD EPYC).", "r²SCAN single point, 17 runs (spin-polarised): from 12 s (11 atoms, 144 k-points, light settings) to 4.0 min (44 atoms, 50 k-points, light settings) on 16 vCPUs (AMD EPYC), summing to 16 min.", "r²SCAN relaxation (11 atoms, 200 k-points, spin-polarised, 5 steps): 38 s on 16 vCPUs (AMD EPYC).", "r²SCAN single point with band energies (22 atoms, 216 k-points, bands at 154 k-points, spin-polarised): 2.0 min on 16 vCPUs (AMD EPYC).", "Together these used 5.0 vCPU-hours."]}}